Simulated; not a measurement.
{"formula": "Hf6VIr5", "space_group": "Cmmm", "property": "Mössbauer parameters", "of": {"nucleus": "193Ir"}, "method": {"name": "r²SCAN", "program": "dft", "known_error": "These runs use the DFT code's usual PAW data, as the ground state did."}, "notes": ["The hyperfine field rests on the calculated magnetic order, leaves out its orbital and dipolar parts, which can be as large, and isn't given as a value. It has hardly been tested at this nucleus, and may be several times off.", "Spin–orbit coupling is left out, which can move the gradients at and beside Hf and Ir. In our tests it moved some heavy elements' by next to nothing, and Bi's in Bi₂Se₃ by over half.", "The gradients are those of the magnetic state, whose order, uneven filling of the orbitals or slight distortion can give a site a gradient or an asymmetry that the structure's symmetry forbids."], "caution": "The crystal's structure or ground state is in some doubt; see the notes after the results.", "values": {"sites": {"Ir1": {"isomer_shift_mm_per_s": 1.28, "quadrupole_splitting_mm_per_s": -3.07, "Vzz_1e21_V_per_m2": -19.9, "asymmetry": 0.03, "Vzz_axis": "along c", "contact_hyperfine_field_T": null}, "Ir2": {"isomer_shift_mm_per_s": 1.51, "quadrupole_splitting_mm_per_s": 1.81, "Vzz_1e21_V_per_m2": 11.7, "asymmetry": 0.03, "Vzz_axis": "along c", "contact_hyperfine_field_T": null}, "Ir3": {"isomer_shift_mm_per_s": 1.37, "quadrupole_splitting_mm_per_s": null, "contact_hyperfine_field_T": null}}, "mean_isomer_shift_mm_per_s": 1.41}, "structure": {"cell": {"a": 4.548, "b": 13.662, "c": 6.666}, "sites": [["Hf", "4k", 0, 0, 0.2472], ["Hf", "8n", 0, 0.3342, 0.2486], ["V", "2b", 0.5, 0, 0], ["Ir", "2c", 0.5, 0, 0.5], ["Ir", "4i", 0, 0.1673, 0], ["Ir", "4j", 0, 0.168, 0.5]], "relaxed_in": "r²SCAN", "starting_structure": "a guess, made by putting other elements into a known structure and scaling its cell"}, "ground_state": {"method": "r²SCAN", "program": "dft", "energy_above_hull_meV_per_atom": 73, "magnetic_order": "antiferromagnetic", "kind_of_order_is_decided_in_this_method": false}, "notes_on_the_results": {"notes": ["The parameters are for atoms at rest. Velocities are for the γ ray of 73 keV. The splitting has the sign of eQVzz, for the ground level's tabulated quadrupole moment Q of +751 mb (Stone, IAEA, INDC(NDS)-0833, 2021). A site's number counts its element's sites in the structure's order.", "At Ir1 the calculation gives a contact hyperfine field of size 3.4 T.", "At Ir2 the calculation gives a contact hyperfine field of size 0.8 T.", "At Ir3 the quadrupole splitting comes out as 0.19 mm/s in size. That isn't given as a value, since a coarser mesh of k-points changes it by 0.15 mm/s.", "At Ir3 the calculation gives a contact hyperfine field of size 7.3 T.", "By Löwdin's projections in the DFT code, Ir1's d orbitals hold 7.96 electrons, and dxy + dx²−y² − (dxz + dyz)/2 − dz² is +0.06, with z along the axis of Vzz; Ir2's d orbitals hold 7.94 electrons, and dxy + dx²−y² − (dxz + dyz)/2 − dz² is −0.11, with z along the axis of Vzz. These counts move charge from anions to cations, so they compare only between sites with like neighbours, and to about 0.03 electron. A positive imbalance makes Vzz more positive, but uneven p orbitals, which aren't counted, often outweigh it.", "The isomer shift is against Ir metal, from the density at the nucleus by a straight line that is fitted to the measured shifts of 7 sites. So few sites make the known error itself unsure, and five of them are complex ions, which we calculated in salts of our own choice.", "The remaining notes are on the crystal's structure and ground state.", "The magnetic order is undecided, since the lowest states are too close to rank with confidence. Only some starts reach its moments, and DFT often gives such a metal moments that the real one lacks, so this one's may not be real."]}, "run_times": {"this_property": ["r²SCAN single point with electric field gradients, 3 runs (24 atoms, 448 k-points, spin-polarised): 3.9 to 9.5 min each on 16 vCPUs (Intel Xeon), summing to 19 min.", "r²SCAN search for the lowest filling of the orbitals with electric field gradients (24 atoms, 448 k-points, spin-polarised): 17 min on 16 vCPUs (Intel Xeon).", "r²SCAN single point with electric field gradients on a coarser k-mesh as a check (24 atoms, 216 k-points, spin-polarised): 2.4 min on 16 vCPUs (Intel Xeon).", "r²SCAN single point (24 atoms, 216 k-points, spin-polarised): 2.7 min on 16 vCPUs (Intel Xeon).", "Together these used 11 vCPU-hours."]}}